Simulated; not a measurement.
{"material": "amorphous Hf₆₇Ti₃₃ oxide", "family": "amorphous high-κ oxides", "design": {"base": "Hf", "second": "Ti", "second_percent": 33, "third": null, "third_percent": 0, "fourth": null, "fourth_percent": 0, "nitrogen": 0}, "nominal_atomic_percent": {"Hf": 22.33, "O": 66.67, "Ti": 11.0}, "method": "One cell of this glass, which learned potentials quenched from the melt and DFT then relaxed. One cell's values scatter about the glass's. Springs kept the hot anions from pairing. So fast a quench leaves more disorder than a real glass has, and the composition may really crystallise or unmix. VASP then calculated the cells in r²SCAN+rVV10 at one k-point, without spin. A cell counts as relaxed if no force is over 0.15 eV/Å. A learned potential proposes how the ions follow a strain or a field, and directions in which it slides are pinned. That can leave one cell's modulus a fifth too high. The moduli are Voigt's averages, an upper bound. Neighbours are counted within 1.32 times the cation's usual distance to its three nearest anions, and their means are over the cations. The mean bond length averages each kind of bond's median. The formation energy is from the elements' crystals and molecules, whose runs had their own cutoff and k-meshes, with no correction. The electrons' responses are plain r²SCAN's. The spectrum is of independent electrons on a finer mesh, with the empty bands raised by HSE06's shift. Tauc's line is fitted where α is 30,000 to 200,000 per cm, and no gap is given where it ends well below the cells' lowest transitions. The index is at 633 nm, from ε∞ in a finite field, with that spectrum's dispersion.", "check_against_measurements": {"summary": "Against measurements on dense films and bulk glasses of oxides and oxynitrides, this method's mean error, and its root-mean-square error in a change, were: density 1% low and 5% (45 cases); Young's modulus 18% low and 21% (29 cases); index 1% high and 3% (34 cases); dielectric constant κ 3% low and 37% (76 cases); Tauc gap 13% low and 23% (31 cases, and 1 with no value). Over amorphous materials of all sorts, they were 1% high and 2% for 50 bond lengths, and 1% high and 13% for 53 coordination numbers. No formation energy or thermal conductivity was compared.", "properties": {"density": {"bar": "met", "least_change_taken_as_resolved": "12%"}, "Young's modulus": {"bar": "missed, with an error in a change of 21% (23% among films), against a bar of 11% and 64% for predicting no change", "least_change_taken_as_resolved": "26%"}, "refractive index": {"bar": "missed, with an error in a change of 4.1% among films, against a bar of 3.5% and 19% for predicting no change", "least_change_taken_as_resolved": "7%"}, "dielectric constant κ": {"bar": "missed, with an error in a change of 37% (45% among films), against a bar of 15% and 90% for predicting no change", "least_change_taken_as_resolved": "57%"}, "Tauc gap": {"bar": "missed, with an error in a change of 23%, against a bar of 9% and 39% for predicting no change", "least_change_taken_as_resolved": "26%"}, "mean bond length": {"bar": "missed, with an error in a change of 2.7% among films, against a bar of 2% and 22% for predicting no change", "least_change_taken_as_resolved": "4%"}, "mean coordination number": {"bar": "missed, with an error in a change of 13% (15% among films), against a bar of 10% and 69% for predicting no change", "least_change_taken_as_resolved": "17%"}}}, "atoms_in_the_cell": {"Hf": 22, "O": 66, "Ti": 11}, "density_g_per_cm3": 7.611, "mean_coordination": 5.97, "mean_bond_length_angstrom": 2.054, "formation_energy_ev_per_atom": -3.554, "static_dielectric_constant": 20.365, "refractive_index": 2.179, "tauc_gap_ev": 4.117, "electronic_dielectric_constant": 4.556, "hse06_gap_between_levels_at_gamma_ev": 4.0, "failures": ["It gave no elastic constants. They came out unstable, which this method's noise can cause."], "structure_from_the_learned_potential": {"cubic_cell_side_angstrom": 10.648, "positions_angstrom": {"Hf": [[9.656, 10.377, 9.058], [8.227, 8.2, 0.417], [7.137, 2.759, 9.025], [3.095, 7.25, 2.683], [0.459, 8.934, 1.777], [9.761, 5.991, 8.266], [5.964, 10.28, 9.546], [0.211, 1.042, 5.296], [3.17, 9.97, 4.47], [7.07, 5.231, 5.802], [7.406, 2.798, 3.949], [6.454, 10.567, 6.286], [6.162, 7.634, 2.912], [2.021, 3.712, 6.864], [3.14, 9.548, 10.644], [10.288, 2.843, 8.946], [6.538, 7.304, 8.358], [2.067, 0.818, 8.143], [5.46, 1.123, 1.677], [3.696, 6.294, 6.063], [2.396, 6.562, 9.473], [4.442, 4.288, 3.022]], "O": [[4.814, 3.128, 8.937], [1.914, 5.29, 5.286], [0.345, 4.434, 7.76], [2.444, 5.327, 2.48], [0.515, 6.827, 9.371], [10.252, 4.619, 0.075], [0.947, 9.626, 8.249], [1.161, 2.909, 1.747], [0.031, 5.06, 2.918], [4.268, 6.126, 4.058], [1.795, 8.615, 3.382], [8.78, 1.535, 8.357], [6.074, 9.179, 7.781], [6.316, 8.238, 10.169], [8.935, 1.224, 4.632], [8.706, 4.185, 8.657], [8.747, 9.385, 7.473], [7.181, 0.915, 2.81], [7.276, 6.489, 1.427], [3.395, 8.216, 9.222], [2.352, 4.844, 10.558], [8.138, 6.694, 6.935], [5.959, 4.229, 4.464], [2.116, 2.867, 8.959], [3.626, 1.984, 0.849], [1.969, 10.571, 6.145], [5.566, 6.605, 6.631], [8.308, 4.026, 2.479], [7.649, 9.356, 5.0], [2.15, 7.811, 0.89], [6.913, 4.29, 10.51], [10.428, 9.579, 5.521], [3.293, 1.981, 6.908], [6.143, 1.127, 7.944], [4.586, 4.465, 0.928], [0.493, 1.868, 7.167], [10.101, 9.123, 0.014], [3.646, 0.191, 9.201], [9.705, 7.358, 1.835], [7.92, 10.081, 10.073], [4.726, 10.212, 5.628], [3.899, 0.592, 2.992], [5.222, 6.058, 9.313], [8.33, 6.913, 9.464], [5.781, 2.871, 2.535], [9.624, 7.161, 4.472], [4.03, 4.177, 6.219], [6.172, 1.83, 5.48], [2.71, 5.652, 7.744], [6.537, 3.838, 7.283], [0.466, 1.042, 9.602], [7.416, 9.018, 2.254], [8.8, 2.465, 0.004], [2.729, 8.093, 5.899], [6.252, 1.446, 10.516], [9.886, 10.168, 2.709], [1.788, 10.528, 1.217], [1.519, 0.712, 3.781], [8.488, 4.105, 5.103], [7.265, 6.498, 4.084], [10.591, 7.404, 6.869], [2.983, 3.089, 3.544], [0.854, 2.998, 5.082], [4.778, 6.945, 1.549], [4.9, 9.968, 0.726], [4.454, 8.622, 3.486]], "Ti": [[1.422, 4.261, 3.925], [8.537, 4.045, 0.691], [5.046, 2.741, 6.809], [9.085, 6.163, 3.181], [9.06, 8.292, 6.039], [8.324, 10.335, 3.489], [1.029, 4.591, 1.217], [1.148, 8.812, 6.61], [3.572, 3.298, 10.172], [2.33, 1.44, 2.284], [5.766, 5.754, 0.325]]}}, "structure_relaxed_by_dft": {"cubic_cell_side_angstrom": 10.632, "positions_angstrom": {"Hf": [[9.628, 10.371, 9.053], [8.2, 8.198, 0.42], [7.118, 2.75, 9.006], [3.081, 7.244, 2.678], [0.463, 8.934, 1.766], [9.766, 5.989, 8.291], [5.933, 10.266, 9.522], [0.205, 1.035, 5.294], [3.175, 9.96, 4.467], [7.095, 5.206, 5.807], [7.393, 2.779, 3.952], [6.475, 10.54, 6.289], [6.139, 7.602, 2.928], [2.013, 3.722, 6.84], [3.124, 9.549, 10.622], [10.271, 2.842, 8.924], [6.515, 7.281, 8.355], [2.061, 0.827, 8.124], [5.453, 1.119, 1.674], [3.701, 6.291, 6.044], [2.467, 6.557, 9.456], [4.437, 4.277, 3.044]], "O": [[4.802, 3.122, 8.912], [1.926, 5.285, 5.254], [0.348, 4.431, 7.741], [2.439, 5.313, 2.487], [0.577, 6.812, 9.358], [10.239, 4.626, 0.046], [0.948, 9.625, 8.248], [1.155, 2.921, 1.736], [0.016, 5.064, 2.893], [4.297, 6.141, 4.049], [1.786, 8.615, 3.372], [8.752, 1.531, 8.35], [6.071, 9.147, 7.765], [6.293, 8.212, 10.161], [8.906, 1.201, 4.641], [8.69, 4.182, 8.635], [8.722, 9.391, 7.452], [7.181, 0.923, 2.781], [7.255, 6.48, 1.447], [3.419, 8.24, 9.18], [2.36, 4.834, 10.542], [8.134, 6.683, 6.94], [5.956, 4.214, 4.483], [2.099, 2.866, 8.944], [3.622, 1.973, 0.843], [1.976, 10.561, 6.136], [5.565, 6.561, 6.642], [8.283, 4.018, 2.475], [7.639, 9.322, 4.987], [2.16, 7.801, 0.876], [6.9, 4.295, 10.474], [10.429, 9.559, 5.529], [3.278, 1.992, 6.891], [6.133, 1.11, 7.934], [4.577, 4.449, 0.944], [0.474, 1.852, 7.157], [10.074, 9.119, 0.017], [3.642, 0.216, 9.189], [9.688, 7.356, 1.826], [7.89, 10.062, 10.056], [4.745, 10.187, 5.609], [3.894, 0.593, 2.986], [5.143, 6.056, 9.322], [8.316, 6.9, 9.466], [5.761, 2.863, 2.542], [9.623, 7.158, 4.468], [4.02, 4.177, 6.189], [6.175, 1.809, 5.467], [2.709, 5.647, 7.715], [6.523, 3.82, 7.272], [0.46, 1.054, 9.593], [7.388, 9.001, 2.258], [8.788, 2.469, 0.003], [2.738, 8.088, 5.882], [6.24, 1.449, 10.495], [9.878, 10.141, 2.731], [1.778, 10.518, 1.214], [1.505, 0.718, 3.77], [8.496, 4.05, 5.117], [7.27, 6.47, 4.09], [10.579, 7.397, 6.884], [2.974, 3.068, 3.537], [0.874, 2.986, 5.082], [4.761, 6.932, 1.548], [4.889, 9.955, 0.721], [4.435, 8.618, 3.465]], "Ti": [[1.397, 4.256, 3.91], [8.519, 4.048, 0.686], [5.029, 2.743, 6.77], [9.064, 6.172, 3.163], [9.056, 8.265, 6.035], [8.3, 10.311, 3.475], [1.034, 4.6, 1.191], [1.161, 8.8, 6.616], [3.562, 3.278, 10.147], [2.323, 1.451, 2.291], [5.74, 5.738, 0.337]]}}, "run_times": ["melt and quench on the learned potential PET-MAD-S 1.6 (with VASP's single points, to correct its pressure), 6 runs (99 to 102 atoms): 4,919 to 9,639 s each on 4 vCPUs (AMD EPYC, Intel Xeon).", "r²SCAN+rVV10 relaxation in VASP, 6 runs (99 to 102 atoms): 336 to 1,054 s each on 16 vCPUs (AMD EPYC, Intel Xeon).", "r²SCAN response to a field in VASP, 4 runs (99 to 102 atoms): 1,313 to 2,227 s each on 16 vCPUs (AMD EPYC, Intel Xeon).", "r²SCAN+rVV10 force constants in VASP, 4 runs (99 to 102 atoms): 646 to 1,865 s each on 16 vCPUs (AMD EPYC, Intel Xeon).", "r²SCAN+rVV10 elastic constants in VASP, with no result: 1,605 s on 16 vCPUs (AMD EPYC).", "HSE06 levels in VASP, 4 runs (99 to 102 atoms): 171 to 482 s each on 16 vCPUs (AMD EPYC, Intel Xeon).", "r²SCAN optical spectrum in VASP, 4 runs (99 to 102 atoms): 770 to 988 s each on 16 vCPUs (AMD EPYC).", "r²SCAN+rVV10 elastic constants in VASP, 5 runs (99 to 102 atoms): 1,239 to 2,542 s each on 16 vCPUs (Intel Xeon)."]}